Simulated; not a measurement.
{"material": "amorphous Si₃N₄", "defect": "Ir in place of Si", "method": "These results are calculated by density functional theory, in the hybrid HSE06 unless a key names another functional. The film is modelled by 6 periodic cells, with no surface, which were chosen from 32 for a low energy, a wide gap and few dangling bonds. First learned NEP potentials quenched them from the melt at about 20 K/ps and a chosen density, with springs against gas molecules, and the learned PET-MAD-S 1.6 annealed those. r²SCAN then aged each by keeping whichever of over 100 local disturbances lowered it, and r²SCAN+rVV10 relaxed it to zero stress. Plain r²SCAN then relaxed its atoms once more. Each site is a random Si atom of a cell. The film only relaxes about the defect, and isn't melted or annealed with it, so an impurity that was there during growth may be bonded otherwise. Our plane-wave PAW DFT code relaxed each charge at fixed volume and spin, first in r²SCAN (500 eV) from distorted starts and from the neighbouring charges' structures, and then in HSE06 (450 eV) from the best of those, at Γ. Spin–orbit coupling and zero-point motion are left out. Charged cells have Kumagai and Oba's correction, and vertical levels that of Gake et al., both in our own code, with the film's dielectric constants from perturbation theory in r²SCAN, at Γ in one to three of its cells.", "known_error": "In our tests, mostly on vacancies, H and main-group guests in oxides and nitrides, a site's thermodynamic level in HSE06 moved by 0.05 eV in VASP at the same structures (root mean square), by 0.2 in a cell four times as large, and by 0.2 with 60% more starts, which moved a mean of six sites by 0.1. Most hardly moved, and a few by 1 eV or more. Those starts moved HSE06's vertical levels by 0.4 eV, and formation energies in both HSE06 and r²SCAN by 0.2, apart from two sites in Si₃N₄. Where we compared them, HSE06's gaps of such cells lay from about 1.5 eV under measured ones (SiO₂ and AlN) to about 1 over (Nb₂O₅), so whether a level near an edge is in a real film's gap isn't settled.", "check_against_measurements": "We found no measured level of an identified defect in an amorphous nitride. In HSE06, eleven vertical levels in amorphous oxides were 0.9 eV from measured absorption, photoemission and detrapping energies (root mean square), which misses our bar of 0.6, though an absorption also has the attraction that these leave out. The error in a change was 1.2 eV, against 2.1 for predicting none. HSE06's thermodynamic levels in two silicate glasses failed against redox potentials in melts: under 80% of pairs were in order, and changes were worse than predicting none. A melt compensates each charge and these cells don't, and the errors follow the defect's charge, by about 1 eV for each unit.", "definitions": "A level is the Fermi level at which two relaxed charges are equal in energy, whatever barrier lies between them. A vertical level keeps the atoms of its first charge, and has no attraction between electron and hole. Each method's edges are its own highest filled and lowest empty levels of the same cell with nothing added. They can be tail states, and they and the film's own traps can lie on the miscoordinated atoms that a fast quench leaves. U is the level at which a charge gains an electron less that at which it loses one. It is given only at sites where every carrier is on or beside the defect, and the spin on the Ir changes in both steps with no bond between anions made or broken, so its mean needn't be the difference of the mean levels. A carrier counts as spread if under about half of it lies in a sphere of 15 atoms' volume. So small a cell can't hold a shallow, hydrogen-like state. A state with no unpaired electron is spin-restricted. Each method has its own state of each charge, which is the lowest that it found, except that one with a spread carrier has to be 0.7 eV lower to count, and one with a carrier trapped elsewhere 0.5 eV. Charges that weren't tried can be lower, as the film itself can trap further carriers. A bond is any contact within 0.45 Å of the covalent radii's sum that no third atom bridges at over 80°. Formation energies have the Fermi level at the method's own valence edge, and exchange atoms with fcc Ir and Si. They leave out what the glass itself gained, where undoing the defect shows a gain. If the Ir held all the change, its formal valence would be the charge plus 4. An atom's spin or share is that in its Voronoi cell.", "charges_tried": ["+1", "0", "−1", "−2", "−3"], "site": "6 of 6", "place_angstrom": [9.39, 6.96, 10.65], "bonds_of_the_Si_that_was_there_in_r2scan": "N at 1.71, N at 1.72, N at 1.80, N at 1.82 Å", "the_host_cells_atoms_by_number_of_bonds_in_r2scan": {"N": {"2": 1, "3": 60, "4": 3}, "Si": {"4": 46, "5": 2}}, "structure_before_relaxing_made_from_the_r2scan_host": {"lattice_angstrom": [[10.866, -0.088, 0.295], [-0.088, 10.494, 0.04], [0.295, 0.04, 10.724]], "positions_angstrom": {"N1": [0.56, 8.47, 8.02], "N2": [6.77, 1.31, 4.65], "N3": [5.46, 4.02, 6.15], "N4": [11.08, 0.32, 6.67], "N5": [6.6, 5.44, 7.87], "N6": [0.58, 2.93, 6.94], "N7": [1.44, 10.17, 0.39], "N8": [7.88, 6.0, 10.3], "N9": [8.5, 2.17, 2.71], "N10": [9.16, 0.1, 4.57], "N11": [7.4, 5.54, 5.11], "N12": [8.8, 4.0, 6.97], "N13": [10.14, 1.67, 0.5], "N14": [2.56, 9.46, 6.2], "N15": [0.53, 8.18, 5.36], "N16": [10.78, 8.97, 2.85], "N17": [2.85, 3.93, 5.92], "N18": [7.27, 5.29, 2.46], "N19": [3.77, 9.6, 8.88], "N20": [6.74, 8.08, 8.52], "N21": [9.9, 2.83, 4.82], "N22": [2.49, 5.02, 10.79], "N23": [3.82, 8.86, 0.98], "N24": [2.73, 0.16, 2.77], "N25": [8.17, 10.1, 2.03], "N26": [4.64, 6.51, 2.17], "N27": [5.17, 9.72, 3.69], "N28": [9.37, 2.07, 8.68], "N29": [5.74, 4.02, 1.01], "N30": [5.74, 1.39, 2.04], "N31": [5.2, 10.49, 7.02], "N32": [3.22, 2.82, 1.86], "N33": [2.08, 2.42, 10.16], "N34": [2.97, 1.57, 7.5], "N35": [4.16, 4.04, 8.75], "N36": [0.48, 3.46, 2.01], "N37": [10.99, 0.88, 2.86], "N38": [0.36, 0.39, 8.91], "N39": [8.87, 3.8, 0.54], "N40": [10.94, 6.4, 10.22], "N41": [3.0, 8.14, 3.52], "N42": [2.31, 6.0, 8.01], "N43": [2.71, 6.46, 5.18], "N44": [4.73, 4.79, 3.91], "N45": [5.19, 7.09, 4.96], "N46": [8.89, 6.88, 6.83], "N47": [2.33, 7.55, 10.11], "N48": [9.02, 7.32, 1.6], "N49": [9.65, 6.61, 4.09], "N50": [7.03, 9.1, 5.88], "N51": [7.68, 1.71, 10.8], "N52": [6.64, 2.66, 8.36], "N53": [9.05, 9.47, 7.54], "N54": [0.88, 6.53, 1.98], "N55": [0.31, 5.39, 5.89], "N56": [9.08, 8.6, 9.98], "N57": [6.46, 8.27, 0.68], "N58": [6.57, 10.36, 9.38], "N59": [4.82, 1.87, 10.21], "N60": [4.96, 6.52, 9.99], "N61": [7.26, 7.85, 3.43], "N62": [4.25, 1.96, 4.33], "N63": [1.7, 2.18, 4.42], "N64": [8.2, 1.24, 6.52], "Si65": [0.89, 9.34, 6.56], "Si66": [2.95, 9.13, 10.43], "Si67": [10.32, 6.74, 5.67], "Si68": [1.88, 3.47, 0.88], "Si69": [6.73, 0.32, 6.06], "Si70": [2.07, 5.41, 6.33], "Si71": [3.76, 9.37, 2.68], "Si72": [5.75, 5.49, 5.22], "Si73": [10.85, 1.45, 8.01], "Si74": [4.27, 3.53, 5.05], "Si75": [6.41, 1.53, 9.67], "Si76": [9.79, 2.87, 1.7], "Si77": [5.62, 3.99, 7.84], "Si78": [1.17, 6.35, 0.41], "Si79": [3.48, 2.45, 9.13], "Si80": [1.11, 10.22, 2.11], "Si81": [9.62, 10.22, 3.07], "Si82": [3.46, 5.54, 9.41], "Si83": [1.24, 7.14, 8.8], "Si84": [5.44, 9.52, 8.44], "Si85": [6.53, 6.42, 9.26], "Si86": [8.01, 6.3, 3.68], "Si87": [8.48, 1.75, 4.43], "Si88": [5.54, 5.07, 2.37], "Si89": [2.92, 1.78, 3.28], "Si90": [7.44, 4.7, 0.83], "Si91": [7.69, 8.43, 1.91], "Si92": [6.12, 8.46, 4.52], "Si93": [4.84, 7.47, 0.77], "Si94": [11.19, 2.34, 3.77], "Si95": [7.95, 5.44, 6.74], "Si96": [9.18, 2.37, 10.31], "Si97": [10.43, 7.3, 2.68], "Si98": [4.79, 2.54, 1.08], "Si99": [10.35, 3.78, 6.24], "Si100": [3.87, 6.66, 3.83], "Si101": [8.17, 2.56, 7.61], "Si102": [7.41, 8.99, 9.97], "Si103": [7.93, 8.29, 7.11], "Si104": [7.45, 1.14, 1.7], "Si105": [10.16, 9.35, 8.9], "Si106": [2.25, 8.09, 5.03], "Si107": [3.48, 10.44, 7.3], "Si108": [5.49, 0.96, 3.66], "Si109": [2.04, 2.47, 6.17], "Si110": [0.99, 1.05, 10.33], "Si111": [9.46, 0.06, 6.2], "Ir112": [9.39, 6.96, 10.65]}}, "gap_in_hse06_ev": 3.91, "gap_in_r2scan_ev": 3.02, "levels": [{"charges": "+1/0", "above_valence_edge_in_hse06_ev": 0.99, "below_conduction_edge_in_hse06_ev": 2.92, "above_valence_edge_in_r2scan_ev": 0.58}, {"charges": "0/−1", "above_valence_edge_in_hse06_ev": 1.92, "below_conduction_edge_in_hse06_ev": 1.99, "above_valence_edge_in_r2scan_ev": 1.37}, {"charges": "−1/−2", "above_valence_edge_in_hse06_ev": 2.97, "below_conduction_edge_in_hse06_ev": 0.94, "above_valence_edge_in_r2scan_ev": 2.37}, {"charges": "−2/−3", "above_valence_edge_in_hse06_ev": 3.8, "below_conduction_edge_in_hse06_ev": 0.11, "above_valence_edge_in_r2scan_ev": 3.05}], "vertical_levels": [{"from_charge": "+1", "to_charge": "0", "above_valence_edge_in_hse06_ev": 1.73, "below_conduction_edge_in_hse06_ev": 2.18}, {"from_charge": "0", "to_charge": "+1", "above_valence_edge_in_hse06_ev": 0.31, "below_conduction_edge_in_hse06_ev": 3.61}, {"from_charge": "0", "to_charge": "−1", "above_valence_edge_in_hse06_ev": 2.83, "below_conduction_edge_in_hse06_ev": 1.08}, {"from_charge": "−1", "to_charge": "0", "above_valence_edge_in_hse06_ev": 0.98, "below_conduction_edge_in_hse06_ev": 2.93}, {"from_charge": "−1", "to_charge": "−2", "above_valence_edge_in_hse06_ev": 3.81, "below_conduction_edge_in_hse06_ev": 0.11}, {"from_charge": "−2", "to_charge": "−1", "above_valence_edge_in_hse06_ev": 2.03, "below_conduction_edge_in_hse06_ev": 1.88}, {"from_charge": "−3", "to_charge": "−2", "above_valence_edge_in_hse06_ev": 2.31, "below_conduction_edge_in_hse06_ev": 1.6}], "u_by_charge_in_hse06_ev": {"0": 0.93, "−1": 1.05, "−2": 0.83}, "states_in_hse06": [{"charge": "+1", "unpaired_electrons": 0, "carriers": "on or beside the defect", "lowest_of_the_charges_tried_at_fermi_levels": "below 0.99 eV", "formation_energy_in_r2scan_ev": 5.76, "correction_included_in_hse06_ev": 0.4, "bonds_of_the_added_Ir": "N at 1.84, N at 1.88, N at 1.92, N at 2.07 Å", "other_minima": [{"uncorrected_energy_over_this_in_hse06_ev": 0.71, "unpaired_electrons": 2}], "unpaired_electrons_tried_in_either_method": [0, 2, 4], "starts": {"HSE06": 2, "r²SCAN": 18}, "largest_force_ev_per_angstrom": 0.046, "relaxed_positions_of_atoms_that_moved_over_0.15_angstrom": {"N8": [7.63, 5.83, 10.27], "N39": [8.9, 3.96, 0.54], "N40": [11.13, 6.36, 10.17], "Si83": [1.38, 7.2, 8.77], "Si85": [6.41, 6.42, 9.17], "Si90": [7.31, 4.61, 0.88], "Ir112": [9.36, 6.57, 10.64]}}, {"charge": "0", "unpaired_electrons": 1, "carriers": "on or beside the defect", "lowest_of_the_charges_tried_at_fermi_levels": "above 0.99 eV and below 1.92 eV", "formation_energy_in_r2scan_ev": 6.34, "bonds_of_the_added_Ir": "N at 1.89, N at 1.96, N at 1.99, N at 2.09 Å", "atoms_with_most_spin": [{"atom": "Ir112", "spin": 0.52}, {"atom": "N40", "spin": 0.18, "from_the_added_atom_angstrom": 1.9, "bonds": "Si at 1.72, Si at 1.79, Ir at 1.89 Å"}, {"atom": "N8", "spin": 0.14, "from_the_added_atom_angstrom": 2.0, "bonds": "Si at 1.70, Si at 1.72, Ir at 1.99 Å"}], "other_minima": [{"uncorrected_energy_over_this_in_hse06_ev": 0.76, "unpaired_electrons": 3}], "unpaired_electrons_tried_in_either_method": [1, 3, 5], "starts": {"HSE06": 2, "r²SCAN": 12}, "largest_force_ev_per_angstrom": 0.028, "relaxed_positions_of_atoms_that_moved_over_0.15_angstrom": {"N8": [7.53, 5.84, 10.29], "N39": [8.87, 3.95, 0.53], "N40": [11.2, 6.26, 10.18], "Si85": [6.39, 6.41, 9.18], "Si90": [7.29, 4.65, 0.86], "Ir112": [9.38, 6.54, 10.58]}}, {"charge": "−1", "unpaired_electrons": 2, "carriers": "on or beside the defect", "lowest_of_the_charges_tried_at_fermi_levels": "above 1.92 eV and below 2.97 eV", "formation_energy_in_r2scan_ev": 7.71, "correction_included_in_hse06_ev": 0.02, "bonds_of_the_added_Ir": "N at 1.90, N at 2.00, N at 2.00, N at 2.42 Å", "atoms_with_most_spin": [{"atom": "Ir112", "spin": 1.3}, {"atom": "N40", "spin": 0.16, "from_the_added_atom_angstrom": 1.9, "bonds": "Si at 1.71, Si at 1.77, Ir at 1.90 Å"}, {"atom": "N56", "spin": 0.13, "from_the_added_atom_angstrom": 2.4, "bonds": "Si at 1.65, Si at 1.66, Ir at 2.42 Å"}, {"atom": "N8", "spin": 0.12, "from_the_added_atom_angstrom": 2.0, "bonds": "Si at 1.69, Si at 1.71, Ir at 2.00 Å"}], "other_minima": [{"uncorrected_energy_over_this_in_hse06_ev": 0.18, "unpaired_electrons": 0}], "unpaired_electrons_tried_in_either_method": [0, 2, 4], "starts": {"HSE06": 3, "r²SCAN": 19}, "largest_force_ev_per_angstrom": 0.012, "relaxed_positions_of_atoms_that_moved_over_0.15_angstrom": {"N8": [7.55, 5.8, 10.29], "N40": [11.21, 6.21, 10.18], "N56": [9.09, 8.89, 10.15], "Ir112": [9.39, 6.53, 10.59]}}, {"charge": "−2", "unpaired_electrons": 1, "carriers": "on or beside the defect", "lowest_of_the_charges_tried_at_fermi_levels": "above 2.97 eV and below 3.80 eV", "formation_energy_in_r2scan_ev": 10.09, "correction_included_in_hse06_ev": 0.45, "bonds_of_the_added_Ir": "N at 1.93, N at 1.96, N at 1.99 Å", "atoms_with_most_spin": [{"atom": "Ir112", "spin": 0.64}, {"atom": "N40", "spin": 0.15, "from_the_added_atom_angstrom": 1.9, "bonds": "Si at 1.71, Si at 1.75, Ir at 1.93 Å"}], "other_minima": [{"uncorrected_energy_over_this_in_hse06_ev": 0.11, "unpaired_electrons": 3}], "unpaired_electrons_tried_in_either_method": [1, 3], "starts": {"HSE06": 3, "r²SCAN": 19}, "largest_force_ev_per_angstrom": 0.022, "relaxed_positions_of_atoms_that_moved_over_0.15_angstrom": {"N5": [6.51, 5.5, 7.71], "N8": [7.52, 5.67, 10.18], "N38": [0.52, 0.43, 8.84], "N39": [8.81, 3.62, 0.53], "N40": [11.15, 6.22, 10.26], "N56": [9.05, 9.34, 10.21], "Si96": [9.16, 2.21, 10.31], "Ir112": [9.27, 6.43, 10.62]}}, {"charge": "−3", "unpaired_electrons": 2, "carriers": "on or beside the defect", "lowest_of_the_charges_tried_at_fermi_levels": "above 3.80 eV", "formation_energy_in_r2scan_ev": 13.14, "correction_included_in_hse06_ev": 1.36, "bonds_of_the_added_Ir": "N at 1.96, N at 2.22, N at 2.23, Si at 2.34, N at 2.38 Å", "atoms_with_most_spin": [{"atom": "Ir112", "spin": 1.36}, {"atom": "N40", "spin": 0.24, "from_the_added_atom_angstrom": 2.0, "bonds": "Si at 1.72, Si at 1.76, Ir at 1.96 Å"}, {"atom": "N48", "spin": 0.11, "from_the_added_atom_angstrom": 2.2, "bonds": "Si at 1.70, Si at 1.72, Si at 2.17, Ir at 2.23 Å"}], "other_minima": [{"uncorrected_energy_over_this_in_hse06_ev": -0.27, "unpaired_electrons": 2, "carriers": "some trapped elsewhere in the film"}, {"uncorrected_energy_over_this_in_hse06_ev": 0.03, "unpaired_electrons": 4, "carriers": "some trapped elsewhere in the film"}], "unpaired_electrons_tried_in_either_method": [0, 2, 4], "starts": {"HSE06": 3, "r²SCAN": 19}, "largest_force_ev_per_angstrom": 0.032, "relaxed_positions_of_atoms_that_moved_over_0.15_angstrom": {"N1": [0.72, 8.5, 8.0], "N8": [7.63, 5.89, 10.28], "N40": [11.2, 6.08, 10.03], "N42": [2.47, 6.04, 7.95], "N48": [8.94, 7.3, 1.75], "N56": [8.94, 9.31, 10.28], "N58": [6.43, 10.4, 9.38], "Si86": [8.07, 6.38, 3.51], "Si105": [10.19, 9.15, 9.12], "Ir112": [9.61, 7.2, 10.28]}}]}